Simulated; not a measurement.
{"formula": "TlSnVBr6", "space_group": "P312", "property": "altermagnetism and spin splitting", "method": {"name": "r²SCAN+U+rVV10 (U = 1 eV on V)", "program": "dft", "known_error": "Its classing of a given order agreed with a second analysis for all 137 antiferromagnets in our tests, so it is as sure as the calculated order and structure."}, "notes": ["In the calculated order, spins are opposed in all of the V–V pairs at 6.93 Å and in none at 7.05 Å. The real crystal's pattern can be another.", "The values leave out spin–orbit coupling.", "The remaining notes are on the crystal's structure and ground state.", "In our tests on five chlorides and bromides, the gap in r²SCAN with a U was up to 1.5 eV too narrow.", "r²SCAN+U+rVV10 can choose the wrong magnetic order, or give one to a crystal that really has none."], "structure": {"cell": {"a": 7.047, "c": 6.931}, "sites": [["Tl", "1a", 0, 0, 0], ["Sn", "1d", "1/3", "2/3", 0.5], ["V", "1f", "2/3", "1/3", 0.5], ["Br", "6l", 0.3789, 0.022, 0.7211]], "relaxed_in": "r²SCAN+U+rVV10 (U = 1 eV on V)", "starting_structure": "a calculated one from the Alexandria database"}, "values": {"is_altermagnet": false, "largest_spin_moment_within_a_sphere_μB": 2.39}, "ground_state": {"method": "r²SCAN+U+rVV10", "program": "dft", "energy_above_hull_meV_per_atom": 66, "magnetic_order": "antiferromagnetic"}, "notes_on_the_results": {"notes": ["It isn't an altermagnet, since a translation takes one spin's atoms to the other's, which makes the two spins' bands the same at every k-point. None of the orders that were searched is one."]}}